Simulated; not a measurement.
{"material": "amorphous La₅₀Zr₅₀ oxynitride with 25% N", "nominal_atomic_percent": {"La": 19.57, "N": 15.22, "O": 45.65, "Zr": 19.57}, "how_its_cells_were_made": "The learned potential PET-MAD-S 1.6 cooled 6 melts of about 99 atoms (starting temperature 4000 to 4300 K) at 88 to 94 K/ps, with its pressure corrected to DFT's, to 45% of their starting temperature, and then to 300 K in a few ps. VASP, in r²SCAN+rVV10 without spin, then relaxed each glass's atoms and volume at 0 K. Springs kept the hot anions from pairing. So fast a quench leaves more disorder than a real glass has, and the composition may really crystallise or unmix.", "cells": 6, "density": {"method": "The volume that VASP's r²SCAN+rVV10 gave after the learned potential's quench.", "known_error": "It was 4% from the measured density (root mean square) in 45 oxide glasses and dense films.", "g_per_cm3": 5.83}, "thermal_conductivity": {"method": "Calculated by the harmonic theory of Allen and Feldman, in r²SCAN+rVV10 without spin, by our plane-wave PAW DFT code. That relaxed each cell's atoms again at its volume, to 0.003 eV/Å, and found its force constants by perturbation theory, at 500 eV and Γ. They were interpolated to 4×4×4 wavevectors, with the long-ranged forces of the Born charges. A mode's diffusivity sums its couplings to the others by the heat flux, and we gave that sum's delta function a Gaussian's standard deviation of 0.92 to 0.99 meV, which is four spacings of the lower half of the modes. The modes have Bose–Einstein statistics, and the structure is frozen at every temperature. Anharmonicity, the long free paths of sound waves, any electrons' heat and a film's interfaces are left out.", "known_error": "It usually reads low, and it failed its check on films. For about 55 bulk oxide glasses at room temperature, it gave a median 0.8 of the measured value, and 0.65 to 1.1 for eight in ten. About a quarter of those were measured as diffusivities, which we multiplied by our own heat capacities. For 19 oxide and nitride films the median was 0.8 too, but that range was 0.5 to 1.6, and it predicted the changes between one laboratory's films no better than assuming none. In–Zn and In–Ga–Zn oxides read 0.45 to 0.75, and no oxide of Hf or Zr could be checked. Other temperatures are nearly unchecked, and the cold values can be much lower still, as Si₃N₄'s was at 100 K.", "numerical_tests": "In tests on three to fourteen oxide cells each, other k-points, a higher cutoff or HSE06 moved the value at 300 K by under 2%. Twice the atoms moved Al₂O₃'s by 2%, and SiO₂'s by −1 ± 8%. VASP's force constants, with our own sum, agreed within 3% in two cells.", "cautions": ["Some of these results are doubtful; see the notes after them."], "at_300_k_w_per_m_k": 0.775, "its_standard_error_over_the_cells": 0.02, "by_cell_at_300_k_w_per_m_k": {"1": 0.73, "2": 0.831, "3": 0.736, "4": 0.816, "5": 0.757, "6": 0.782}, "thermal_diffusivity_at_300_k_mm2_per_s": 0.359, "by_temperature_w_per_m_k": {"100 K": 0.421, "150 K": 0.565, "200 K": 0.664, "250 K": 0.73, "300 K": 0.775, "400 K": 0.829, "500 K": 0.858, "600 K": 0.875}, "notes_on_the_results": {"cautions": ["In cell 6, the Bragg reflections are near or over our limit for a glass, so there may be some crystalline order.", "In cells 1 and 4, some interpolated modes away from Γ are imaginary, and are left out."]}}, "minimum_thermal_conductivity": {"method": "Cahill and Pohl's formula, for comparison, with the speeds of sound from Voigt's averages of VASP's r²SCAN+rVV10 elastic constants. For those a learned potential proposed how the ions follow a strain.", "known_error": "For about 75 oxides and nitrides, the value at 300 K was a median 1.0 times the measured one, and 0.7 to 1.6 for eight in ten. Such cells' Young's moduli average about a fifth under the measured ones, so the speeds are probably a tenth low.", "longitudinal_and_transverse_speeds_km_per_s": [4.96, 2.5], "at_300_k_w_per_m_k": 0.81, "at_high_temperature_w_per_m_k": 0.89}, "thermodynamics": {"method": "Our harmonic sums over the same r²SCAN+rVV10 modes of our DFT code, at constant volume.", "known_error": "They weren't checked against measurements. They leave out anharmonicity, expansion, the glass transition and the configurational entropy.", "heat_capacity_j_per_g_k": {"100 K": 0.171, "150 K": 0.249, "200 K": 0.305, "250 K": 0.343, "300 K": 0.37, "400 K": 0.403, "500 K": 0.421, "600 K": 0.431}, "vibrational_entropy_at_300_k_j_per_k_and_mole_of_atoms": 23.0, "zero_point_energy_mev_per_atom": 58.1}, "vibrations": {"method": "Our sums over the same harmonic r²SCAN+rVV10 modes and Allen–Feldman diffusivities of our DFT code, with the cells pooled. A participation ratio is 1 where all atoms share a mode's energy equally.", "known_error": "They weren't checked against measurements. In four cells of various glasses, VASP's wavenumbers agreed within about 5 cm⁻¹ (root mean square). So small a cell describes the lowest band poorly, and overstates a localised mode's participation ratio.", "columns": ["per cent of the modes", "their mean diffusivity in mm²/s", "per cent of the conductivity at 300 K", "their mean participation ratio at Γ", "per cent of the infrared intensity at Γ, by the Born charges of every cell"], "by_wavenumber_per_cm": {"0 to 50": [2.4, 0.824, 6.7, 0.19, 0.3], "50 to 100": [9.7, 0.514, 17.0, 0.24, 1.4], "100 to 150": [11.6, 0.43, 16.6, 0.31, 3.3], "150 to 200": [10.0, 0.352, 11.5, 0.38, 5.2], "200 to 250": [9.9, 0.29, 9.0, 0.39, 8.9], "250 to 300": [9.2, 0.287, 7.9, 0.38, 13.7], "300 to 350": [9.0, 0.306, 7.7, 0.36, 16.3], "350 to 400": [7.6, 0.311, 6.3, 0.33, 13.3], "400 to 450": [7.0, 0.301, 5.2, 0.3, 10.7], "450 to 500": [6.0, 0.289, 4.0, 0.28, 9.4], "500 to 550": [5.1, 0.302, 3.2, 0.28, 6.2], "550 to 600": [4.0, 0.32, 2.4, 0.26, 4.7], "600 to 650": [2.6, 0.271, 1.2, 0.22, 2.4], "650 to 700": [2.3, 0.205, 0.7, 0.17, 1.5], "700 to 750": [2.1, 0.151, 0.4, 0.11, 1.5], "750 to 800": [1.2, 0.066, 0.1, 0.05, 0.8], "800 to 850": [0.4, 0.045, 0.0, 0.03, 0.4]}}, "dielectric_response": {"method": "Perturbation theory in r²SCAN+rVV10 by our DFT code, on a shifted 2×2×2 mesh, with the ions' part from the harmonic modes at Γ. One soft mode can dominate that part in a cell, so these are medians over every cell.", "known_error": "These weren't themselves checked against measurements. In 356 oxide cells both constants were a median 2% above those of a method in VASP, whose static constant erred by about 25% against measured oxides. That one was 1.6 to 1.8 times too high for five of nine films with much La or Zr, and only 0.4 to 0.6 of the four highest measured constants, those of Nb₂O₅, SrTa₂O₆, LaLuO₃ and a bismuth borate.", "electronic_dielectric_constant": 5.09, "static_dielectric_constant": 25.5, "mean_born_charges_e": {"La": 4.19, "N": -3.26, "O": -2.7, "Zr": 4.66}}, "run_times": ["r²SCAN+rVV10 relaxation, perturbation theory with a field and Allen–Feldman sums in our DFT code, 6 runs (97 to 102 atoms): 603 to 776 s each on 16 vCPUs (AMD EPYC)."]}